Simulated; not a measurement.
{"formula": "In2TeS4", "space_group": "I4/m", "property": "pair of antisites", "of": {"defect": "In and Te on each other's sites", "charge": 0}, "method": {"name": "r²SCAN+rVV10 supercell, relaxed in a fixed cell", "program": "dft", "known_error": "It wasn't checked against measurement; in our tests larger cells changed it by up to 0.52 eV, and may change it by more where the two atoms aren't neighbours or leave their sites."}, "notes": ["Two nearby atoms of unlike elements, from among In and Te, were exchanged in a supercell of 63 atoms that repeats every 11.4 Å, and all atoms were relaxed in the fixed cell.", "Only the neutral defect was calculated, though in a crystal with a gap a charged one may cost less.", "The values leave out spin–orbit coupling.", "The remaining notes are on the crystal's structure and ground state.", "The gap in r²SCAN+rVV10 is typically 20 to 30% too narrow, by our tests."], "values": {"energy_to_exchange_two_nearby_atoms_eV": 2.1}, "structure": {"cell": {"a": 7.276, "c": 6.757}, "sites": [["In", "4d", 0, 0.5, 0.25], ["Te", "2a", 0, 0, 0], ["S", "8h", 0.1811, 0.3242, 0]], "relaxed_in": "r²SCAN+rVV10", "starting_structure": "a calculated one from the Alexandria database"}, "ground_state": {"method": "r²SCAN+rVV10", "program": "dft", "energy_above_hull_meV_per_atom": 48, "magnetic_order": "none"}, "notes_on_the_results": {"notes": ["The pair is In–Te (4.01 Å), whose exchange takes 2.10 eV.", "The mean distance to the atoms that were nearest to each site goes from 2.50 to 2.83 Å with Te on In's site (4 S, which end at 2.50 to 3.53 Å) and from 2.70 to 2.56 Å with In on Te's site (4 S, which end at 2.45 to 2.66 Å). Those atoms are each site's nearest before the swap, and needn't be so afterwards. The distances that shorten by 0.4 Å or more, to under 3.6 Å, are 1 In–S from 3.72 to 2.76 Å, 1 Te–Te from 4.01 to 3.43 Å, 1 In–S from 3.72 to 3.11 Å, 1 S–S from 3.69 to 3.25 Å and 1 S–S from 3.82 to 3.40 Å. In all, 1 Te and 1 S move by 0.8 Å.", "The crystal's gap in r²SCAN+rVV10 is 1.85 eV, and the swap leaves 2.0 electrons in it, about 0.6 eV above the valence band.", "A learned potential (PET-OMat) gave DFT its first guess. It also pushed the atoms around this pair to look for other minima, and the lowest that it reached in that way led DFT to a higher form. Also relaxed: the same pair from a pushed guess, 0.32 eV higher."]}, "run_times": {"this_property": ["The learned potential PET-OMat, relaxations of a supercell with an antisite pair (63 atoms, 1 defect position): 52 s on 16 vCPUs (AMD EPYC).", "r²SCAN+rVV10 relaxation in a fixed cell, 3 runs (63 atoms, 4 k-points): from 40 s (6 steps) to 96 s (13 steps) on 16 vCPUs (Intel Xeon), summing to 3.0 min.", "r²SCAN+rVV10 single point, 5 runs (63 atoms): from 41 s (4 k-points, spin-polarised) to 72 s (12 k-points) on 16 vCPUs (Intel Xeon), summing to 4.2 min.", "r²SCAN+rVV10 single point, 2 runs (7 atoms): 8 s (108 k-points) and 16 s (36 k-points) on 4 vCPUs.", "Together these used 2.2 vCPU-hours.", "Its runs, timed or not, include those on the perfect crystal."]}}